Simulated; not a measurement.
{"formula": "VRh4Zn2Ga", "space_group": "P4/mmm", "property": "plasma frequency and Fermi velocity", "method": {"name": "r²SCAN", "program": "The DFT code and BoltzTraP2 26.3.1", "known_error": "In our tests on 28 metals, its plasma frequencies missed the measured ones by 13% in the median and were mostly too high, most of all in the magnets Fe and FeSn, at 1.7 and 2.6 times the measured."}, "notes": ["BoltzTraP2 interpolated the bands from 1152 irreducible k-points. The sums over the Fermi surface are at 300 K, without spin–orbit coupling. The plasma frequency is Drude's, unscreened. All electrons are taken to have one mean free path λ, which isn't calculated. Correlations that make electrons heavier are left out."], "values": {"plasma_frequency_eV": 3.09, "rms_fermi_velocity_1e5_m_per_s": 4.03, "resistivity_times_mean_free_path_1e-16_ohm_m2": 22.2, "lowest_plasma_frequency_eV": 2.9, "highest_plasma_frequency_eV": 3.44, "resistivity_times_mean_free_path_along_best_axis_1e-16_ohm_m2": 17.4, "resistivity_times_mean_free_path_along_worst_axis_1e-16_ohm_m2": 25.8}, "structure": {"cell": {"a": 4.197, "c": 6.053}, "sites": [["V", "1a", 0, 0, 0], ["Rh", "4i", 0, 0.5, 0.2491], ["Zn", "1b", 0, 0, 0.5], ["Zn", "1c", 0.5, 0.5, 0], ["Ga", "1d", 0.5, 0.5, 0.5]], "relaxed_in": "r²SCAN", "starting_structure": "a calculated one from the Open Quantum Materials Database"}, "ground_state": {"method": "r²SCAN", "program": "dft", "energy_above_hull_meV_per_atom": 0, "magnetic_order": "none"}, "notes_on_the_results": {"notes": ["The plasma frequency is 2.90 eV in the ab plane and 3.44 along c, with a root mean square of 3.09. On their own k-mesh, these sums have 0.30 states per eV and atom at the Fermi level.", "The resistivity times λ is 25.8 × 10⁻¹⁶ Ω m² in the ab plane and 17.4 along c, with a harmonic mean of 22.2."]}, "run_times": {"this_property": ["r²SCAN single point with band energies, 2 runs (8 atoms, 392 k-points): 19 s (bands at 75 k-points) and 20 s (bands at 189 k-points) on 4 vCPUs (AMD EPYC).", "r²SCAN single point with band energies, 5 runs (8 atoms, 392 k-points): from 10 s (bands at 450 k-points) to 26 s (bands at 1,152 k-points) on 16 vCPUs (AMD EPYC), summing to 69 s.", "BoltzTraP2, band interpolation and Boltzmann transport, 4 runs (8 atoms, 8 bands): from 8 s (189 irreducible k-points) to 19 s (1,152 irreducible k-points) on 4 vCPUs (AMD EPYC), summing to 45 s.", "Together these used 24 vCPU-minutes."]}}